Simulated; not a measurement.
{"material": "amorphous SiO₂/largely crystalline HfO₂ with an oxide layer of 50% Gd and 50% Tm", "family": "dipole layers between amorphous silica and largely crystalline hafnia", "design": {"dopant": "Tm", "codopant": "Gd", "share": 50}, "added_cations_1e14_per_cm2": {"Gd": 3.63, "Tm": 3.63}, "method": "Learned potentials made this structure. NEP89 quenched the two films, and PET-MAD relaxed them, and then, with every mass set to 25 u, melted the middle of the stack at 5000 K, held it at 3200 K for 4.5 ps, cooled it to 1400 K in 9 ps and then to 100 K, and relaxed it. r²SCAN in VASP at 420 eV (PAW, Γ point, dipole correction) then relaxed it for up to 12 steps, towards 0.12 eV/Å. Atoms tagged 0 stayed where the potentials put them, and those tagged 2 moved as one body. A threshold shift is the vacuum step of a blank, which is the same stack with a layer of HfO₂, less this stack's. The learned potential is poor for open 4f shells, so it melted Y in place of Gd, and only the DFT relaxation tells the two apart. There Gd is trivalent, with its 4f electrons held in the core, so their levels are left out of the gap. The learned potential is poor for open 4f shells, so it melted Lu in place of Tm, and only the DFT relaxation tells the two apart. There Tm is trivalent, with its 4f electrons held in the core, so their levels are left out of the gap. Our DFT code has no PAW file of Eu, Gd or Yb with 4f in the core, so VASP calculated these cells. The undoped ones are our DFT code's.", "check_against_measurements": "This method missed its check: for six elements, differences between mean shifts were 0.32 V off, where 0.25 was allowed and predicting no change gives 0.44. That supports a large change's direction, and not its size. The other quantities are unchecked. Measured with Gd alone, in other stacks: about −0.35 V from a cap of unknown dose, though +0.11 V without the gate's silicon overlayer (Caraveo-Frescas et al., Applied Physics Letters, 2012). No measured shift was compared for Tm.", "limits": "There is no silicon channel, gate metal or fixed charge, and the layer was put at the interface by hand. The potentials have no explicit long-range electrostatics. PET-MAD's energies favour large dipoles more than r²SCAN's do, so it probably exaggerates differences between layers. The slab's free faces can set its gap. The melt's height is fixed by an assumed volume for each oxide, which the added thickness mostly repeats.", "note": "This is one small glass. Its step scatters from glass to glass by 0.6 to 1.2 V, depending on the layer, so only the mean of many is a prediction. A state's shares are of its weight inside VASP's PAW spheres, and another division would give other shares.", "caution": "Some of these results are doubtful; see the notes after them.", "zero_of_the_shifts": "The blank only adds HfO₂ to HfO₂, which should shift nothing, yet its vacuum step lies 0.26 ± 0.05 V from that of the stack with no layer, for an unknown cause. So the zero of these shifts is unsure by about that much, and those from the blank were mostly more negative than the measured ones.", "threshold_shift_of_all_cells_V": {"mean": -0.281, "standard_error": 0.082, "cells": 128, "mean_from_the_stack_with_no_layer": -0.016}, "r2SCAN": {"vacuum_step_hafnia_less_silica_eV": -0.816, "slab_gap_eV": 4.366, "highest_filled_state_shares": {"O": 0.9, "Si": 0.0, "Hf": 0.06, "Tm": 0.03, "Gd": 0.02}, "lowest_empty_state_shares": {"O": 0.14, "Si": 0.0, "Hf": 0.86, "Tm": 0.0, "Gd": 0.0}, "threshold_shift_V": -0.803, "largest_force_left_eV_per_angstrom": 0.108, "dopants": {"Gd": {"effective_coordination_number": 5.13, "oxygen_bond_angstrom": 2.27, "share_of_its_oxygens_on_Si": 0.74, "share_of_its_oxygens_on_Hf": 0.16}, "Tm": {"effective_coordination_number": 5.23, "oxygen_bond_angstrom": 2.195, "share_of_its_oxygens_on_Si": 0.4, "share_of_its_oxygens_on_Hf": 0.55}}, "Si_O_Si_bridges": 41, "oxygens_on_one_Si": 14, "O_O_bonds": 0}, "structure_from_the_learned_potentials": {"cell_angstrom": [10.5, 10.5, 29.0], "elements": "O O O O O O Si Si O Si Si O Si Si O O O Si O O O O O Si O Si O O O O O O Si O O Si Si Si O Si O O O O Si O O O Si O O Si Si Si O Si O O O Si O Si O O O Si O O O Si O O O Hf O Hf O O Hf O O O O O Hf Hf O O O O O O Hf O Hf O O O O Hf O O O O O O Hf Hf Hf Hf O O Hf O O O Hf Hf O O O Hf O O O Hf Hf Hf O Hf O O O Hf Hf O O Hf O O O O O Hf O Tm Tm O Gd O O O O Gd Tm O O Gd O O Tm Gd O O", "tags": "01001011010111000000111110000110010111011001010100001110001000111111111121122112221212221211211211112221111212112222212221212222212112111211211111111111111111111111", "positions_angstrom": [[6.141, 8.973, 7.304], [0.629, 1.133, 12.268], [9.391, 1.949, 9.063], [10.166, 5.298, 6.257], [1.195, 7.901, 9.876], [6.963, 2.756, 8.416], [8.339, 3.21, 9.216], [10.376, 9.538, 15.16], [1.742, 6.793, 5.485], [5.465, 8.569, 9.953], [8.683, 5.002, 6.864], [8.96, 0.276, 11.2], [0.446, 3.844, 14.01], [5.942, 4.686, 14.057], [5.403, 3.307, 6.458], [3.148, 7.397, 7.662], [1.824, 9.548, 7.986], [3.17, 6.574, 6.258], [3.683, 3.306, 8.436], [4.172, 9.455, 9.053], [5.623, 9.664, 11.073], [1.753, 3.455, 12.999], [6.968, 7.825, 9.75], [3.727, 3.204, 10.06], [4.504, 7.255, 10.114], [0.199, 6.823, 6.008], [8.494, 9.266, 6.58], [4.538, 7.1, 5.529], [6.724, 8.22, 5.008], [3.812, 4.77, 10.558], [7.23, 4.377, 13.142], [7.877, 6.436, 6.642], [0.592, 8.653, 8.574], [4.926, 2.285, 10.501], [10.077, 9.801, 9.057], [9.035, 0.408, 9.576], [1.567, 8.201, 11.464], [6.218, 7.55, 13.68], [7.638, 0.006, 8.818], [7.322, 6.812, 11.015], [6.953, 7.74, 12.277], [3.407, 5.007, 6.509], [8.854, 4.558, 8.437], [1.951, 6.854, 12.216], [5.357, 8.448, 5.946], [7.231, 6.968, 14.764], [4.016, 9.436, 6.288], [4.659, 3.719, 13.853], [8.147, 7.855, 5.798], [7.968, 3.675, 6.178], [6.979, 1.038, 6.47], [7.304, 10.127, 7.291], [1.96, 2.047, 12.219], [4.965, 5.725, 9.903], [3.133, 6.903, 15.327], [4.506, 4.257, 7.425], [0.11, 7.644, 7.41], [5.345, 5.358, 8.338], [5.218, 8.674, 14.216], [3.329, 9.028, 7.737], [9.567, 7.525, 5.03], [6.842, 2.643, 6.806], [8.218, 3.478, 10.803], [8.66, 5.984, 11.423], [2.737, 9.295, 11.791], [8.457, 4.468, 12.074], [2.36, 2.44, 10.648], [10.18, 7.963, 15.528], [6.304, 5.554, 10.776], [10.069, 10.378, 12.351], [0.197, 8.942, 11.995], [3.221, 1.21, 12.771], [10.18, 3.73, 23.99], [3.155, 9.408, 18.761], [3.212, 0.206, 20.347], [10.179, 10.42, 22.465], [4.929, 9.302, 22.177], [7.926, 5.745, 18.264], [4.836, 6.798, 19.861], [4.928, 6.58, 21.978], [4.93, 4.05, 22.168], [6.677, 3.731, 23.987], [4.942, 0.028, 18.373], [8.429, 9.305, 22.172], [4.975, 1.499, 19.825], [6.679, 5.169, 22.458], [10.181, 6.536, 23.93], [10.177, 1.287, 23.942], [10.17, 2.728, 20.071], [1.428, 9.3, 22.173], [10.101, 5.456, 20.115], [6.634, 8.31, 16.855], [1.428, 7.828, 23.562], [1.264, 2.95, 18.11], [3.162, 4.186, 18.463], [8.43, 4.055, 22.176], [6.622, 7.971, 19.871], [8.353, 0.217, 18.448], [5.252, 6.149, 13.569], [6.744, 9.416, 18.455], [4.937, 1.329, 21.981], [8.429, 6.582, 21.975], [3.176, 8.976, 23.992], [3.101, 8.028, 20.248], [3.215, 5.446, 20.289], [1.031, 5.246, 14.55], [6.639, 4.187, 18.7], [1.429, 2.581, 23.566], [8.432, 6.9, 19.86], [4.928, 7.829, 23.564], [10.233, 8.013, 20.13], [8.388, 3.135, 18.281], [10.181, 5.167, 22.458], [3.18, 6.533, 23.934], [1.433, 6.577, 21.976], [10.177, 8.977, 23.989], [3.179, 10.414, 22.464], [10.216, 9.551, 18.573], [6.678, 6.537, 23.933], [6.679, 8.978, 23.99], [8.43, 1.335, 21.981], [1.398, 1.674, 19.872], [1.431, 4.048, 22.172], [1.43, 8.254, 18.174], [3.18, 3.728, 23.989], [3.18, 5.166, 22.459], [8.428, 7.832, 23.56], [4.93, 2.583, 23.563], [3.182, 1.286, 23.933], [8.41, 1.648, 19.869], [1.425, 1.328, 21.984], [6.642, 0.224, 20.345], [6.593, 5.432, 20.357], [6.679, 10.42, 22.466], [10.14, 4.236, 18.413], [10.163, 10.343, 16.57], [6.648, 2.739, 20.125], [8.429, 2.582, 23.567], [4.415, 7.952, 18.148], [10.248, 0.212, 20.26], [6.683, 1.288, 23.941], [1.604, 5.574, 18.308], [5.078, 2.868, 18.086], [1.409, 6.887, 19.873], [4.937, 5.45, 18.28], [1.386, 1.358, 16.289], [1.251, 6.524, 16.272], [3.429, 1.052, 15.667], [5.073, 6.846, 16.306], [6.115, 4.666, 15.695], [9.968, 5.402, 16.806], [1.43, 9.911, 14.878], [9.523, 10.169, 13.887], [2.964, 5.536, 13.48], [8.446, 6.959, 16.442], [3.194, 2.695, 19.882], [8.731, 8.208, 18.236], [3.978, 0.401, 10.803], [3.138, 4.085, 16.486], [1.588, 0.32, 18.323], [4.58, 2.83, 15.863], [3.386, 9.908, 14.056], [0.304, 2.682, 15.081], [9.741, 4.044, 12.94]]}, "structure_after_r2SCAN": {"cell_angstrom": [10.5, 10.5, 29.0], "elements": "O O O O O O Si Si O Si Si O Si Si O O O Si O O O O O Si O Si O O O O O O Si O O Si Si Si O Si O O O O Si O O O Si O O Si Si Si O Si O O O Si O Si O O O Si O O O Si O O O Hf O Hf O O Hf O O O O O Hf Hf O O O O O O Hf O Hf O O O O Hf O O O O O O Hf Hf Hf Hf O O Hf O O O Hf Hf O O O Hf O O O Hf Hf Hf O Hf O O O Hf Hf O O Hf O O O O O Hf O Tm Tm O Gd O O O O Gd Tm O O Gd O O Tm Gd O O", "tags": "01001011010111000000111110000110010111011001010100001110001000111111111121122112221212221211211211112221111212112222212221212222212112111211211111111111111111111111", "positions_angstrom": [[6.141, 8.973, 7.304], [0.527, 1.174, 12.248], [9.391, 1.949, 9.063], [10.166, 5.298, 6.257], [1.153, 7.908, 9.884], [6.963, 2.756, 8.416], [8.332, 3.211, 9.215], [10.098, 9.669, 15.133], [1.742, 6.793, 5.485], [5.447, 8.59, 9.941], [8.683, 5.002, 6.864], [8.871, 0.306, 11.164], [0.253, 3.911, 14.0], [5.784, 4.734, 14.018], [5.403, 3.307, 6.458], [3.148, 7.397, 7.662], [1.824, 9.548, 7.986], [3.17, 6.574, 6.258], [3.683, 3.306, 8.436], [4.172, 9.455, 9.053], [5.638, 9.694, 11.048], [1.594, 3.485, 13.046], [6.944, 7.839, 9.719], [3.65, 3.257, 10.069], [4.482, 7.283, 10.11], [0.199, 6.823, 6.008], [8.494, 9.266, 6.58], [4.538, 7.1, 5.529], [6.724, 8.22, 5.008], [3.722, 4.833, 10.516], [7.093, 4.455, 13.116], [7.877, 6.436, 6.642], [0.592, 8.653, 8.574], [4.856, 2.369, 10.557], [10.077, 9.801, 9.057], [9.029, 0.412, 9.557], [1.463, 8.244, 11.469], [6.012, 7.59, 13.6], [7.638, 0.006, 8.818], [7.262, 6.831, 10.992], [6.853, 7.738, 12.254], [3.407, 5.007, 6.509], [8.854, 4.558, 8.437], [1.794, 6.878, 12.199], [5.357, 8.448, 5.946], [6.958, 7.042, 14.758], [4.016, 9.436, 6.288], [4.514, 3.751, 13.786], [8.147, 7.855, 5.798], [7.968, 3.675, 6.178], [6.979, 1.038, 6.47], [7.304, 10.127, 7.291], [1.85, 2.102, 12.227], [4.917, 5.747, 9.892], [2.859, 7.123, 15.233], [4.506, 4.257, 7.425], [0.11, 7.644, 7.41], [5.345, 5.358, 8.338], [5.01, 8.724, 14.078], [3.329, 9.028, 7.737], [9.567, 7.525, 5.03], [6.842, 2.643, 6.806], [8.13, 3.488, 10.784], [8.596, 6.005, 11.395], [2.631, 9.332, 11.798], [8.321, 4.499, 12.043], [2.27, 2.529, 10.669], [9.893, 8.094, 15.467], [6.25, 5.564, 10.768], [9.952, 10.433, 12.327], [0.096, 8.994, 12.0], [3.1, 1.264, 12.8], [9.829, 3.96, 23.88], [2.82, 9.585, 18.694], [2.863, 0.414, 20.257], [9.827, 10.65, 22.354], [4.578, 9.532, 22.067], [7.521, 5.99, 18.17], [4.489, 6.99, 19.766], [4.577, 6.81, 21.868], [4.578, 4.28, 22.058], [6.326, 3.961, 23.877], [4.601, 0.192, 18.329], [8.077, 9.535, 22.062], [4.648, 1.695, 19.737], [6.327, 5.399, 22.348], [9.83, 6.766, 23.82], [9.825, 1.517, 23.831], [9.865, 2.932, 19.985], [1.076, 9.53, 22.063], [9.759, 5.67, 20.008], [6.286, 8.574, 16.769], [1.077, 8.058, 23.451], [0.974, 3.123, 18.035], [2.851, 4.358, 18.366], [8.078, 4.285, 22.066], [6.256, 8.171, 19.773], [8.028, 0.449, 18.376], [5.073, 6.18, 13.492], [6.433, 9.635, 18.389], [4.585, 1.559, 21.87], [8.077, 6.812, 21.865], [2.824, 9.206, 23.882], [2.758, 8.226, 20.172], [2.876, 5.645, 20.188], [0.791, 5.335, 14.526], [6.314, 4.384, 18.611], [1.077, 2.811, 23.456], [8.065, 7.103, 19.772], [4.577, 8.059, 23.454], [9.896, 8.211, 20.036], [8.086, 3.382, 18.248], [9.83, 5.397, 22.348], [2.828, 6.764, 23.824], [1.082, 6.807, 21.866], [9.826, 9.207, 23.878], [2.827, 10.644, 22.353], [9.872, 9.744, 18.528], [6.327, 6.767, 23.822], [6.328, 9.208, 23.88], [8.078, 1.565, 21.87], [1.081, 1.866, 19.794], [1.079, 4.278, 22.062], [1.088, 8.43, 18.098], [2.829, 3.958, 23.879], [2.828, 5.396, 22.349], [8.077, 8.062, 23.45], [4.579, 2.813, 23.452], [2.83, 1.516, 23.823], [8.084, 1.877, 19.784], [1.074, 1.558, 21.873], [6.313, 0.438, 20.25], [6.257, 5.637, 20.263], [6.328, 10.65, 22.355], [9.868, 4.412, 18.352], [9.822, 10.482, 16.518], [6.313, 2.942, 20.032], [8.078, 2.812, 23.457], [4.036, 8.105, 18.058], [9.9, 0.429, 20.182], [6.332, 1.518, 23.831], [1.302, 5.739, 18.224], [4.766, 3.034, 18.018], [1.069, 7.083, 19.774], [4.606, 5.615, 18.207], [1.122, 1.458, 16.267], [0.966, 6.685, 16.194], [3.164, 1.13, 15.702], [4.812, 6.984, 16.245], [5.897, 4.726, 15.663], [9.657, 5.598, 16.783], [1.159, 10.027, 14.899], [9.302, 10.272, 13.821], [2.786, 5.577, 13.49], [8.151, 7.163, 16.423], [2.876, 2.889, 19.786], [8.352, 8.446, 18.201], [3.97, 0.434, 10.863], [2.889, 4.238, 16.375], [1.24, 0.479, 18.282], [4.333, 2.906, 15.804], [3.16, 9.928, 14.109], [0.038, 2.783, 15.086], [9.593, 4.051, 12.895]]}, "notes_on_the_results": {"known_limit": "Where our DFT code holds a lanthanide's 4f shell in the core, it uses pslibrary's PAW files with an added f projector. That projector was set by agreement with VASP, so a repeat in VASP isn't wholly independent. "}, "run_times": ["melt and quench of 2 cells with the learned potential PET-MAD, 64 runs (164 atoms): 3,252 to 5,712 s each on 4 vCPUs (AMD EPYC, Intel Xeon).", "r²SCAN relaxation in VASP, 128 runs (164 atoms): 1,380 to 11,804 s each on 16 vCPUs (AMD EPYC, Intel Xeon).", "HSE06 single point in VASP, 4 runs (164 atoms): 1,364 to 2,276 s each on 16 vCPUs (AMD EPYC)."]}